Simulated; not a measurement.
{"series": "Wet etching of Cd(OH)(H₂O)₂–TeH, with 3 further water molecules", "what_changes": "the etchant", "about": "These values are gathered from the members' own records, and the series may have further members that aren't given here. A pair of members is compared in the methods that have both. The methods disagree on it if two put it in opposite orders, each by more than any stated margin, and it's otherwise too close to tell if one is within that margin. Signs are counted likewise. A percentage is null where the mean size is within the margin. Agreement between methods doesn't show that they're right.", "quantities": [{"quantity": "the free-energy barrier at 25 °C, in kJ/mol, as the largest rise from the separate reactants, their complex or an intermediate", "methods_and_checks": ["Each cluster is a free molecule, whose name gives the bond that breaks after a dash, or as atoms 1 and 2 of its SMILES, and one step's rate isn't a film's etch rate. The functionals' values are def2-TZVPD single points by PySCF 2.15.1, in SMD water unless another continuum is named, on B3LYP-D4's structures, which a learned potential proposed, and with B3LYP-D4's vibrations. Any CCSD(T) is Psi4 1.11's DLPNO, with MP2's correction to the basis limit and ωB97M-V's solvation. The separate reactants are the cluster alone, and the etchant with its waters, each at 1 mol/L but for water, which is pure. Every method's barrier is along the path whose top is the lowest found by ωB97M-V, though it may start from a minimum beside that path, and every method's highest free energy is on that same path, which needn't be the lowest by the other methods. These calculations missed their check against measurements. ωB97M-V's barriers are 13 kJ/mol (17%) off on average for molecules in water, and order 49 of 53 clearly different pairs rightly, but its differences are about as far off as the measured ones are large. Against films' etch rates it's 27 kJ/mol (30%) off for Si, Ge and their compounds, and 44 (54%) too low for metals' oxides. It orders only 24 of 35 clear pairs of films rightly, and wrongly makes nitride faster than silica in dilute HF, and Ge slower than Si in H₂O₂.", "A metal starts with at most four neighbours here, fewer than it has in many solids, and so may react far more easily than its film. Its levels include its uptake of water, which is taken to be fast, so they aren't like for like with a nonmetal's. It can take up only the case's own few waters, which it shares with any second metal, so it may still have too few.", {"for": ["OH⁻", "H₃O⁺ (hydrolysis)"], "about": "Water's own path also runs in such a bath, so a barrier above water's doesn't mean that this etchant slows the step."}, {"for": ["HCl", "HBr"], "about": "The etchant's parts start together, and the cost of bringing them together from a dilute bath is left out."}, {"for": ["H₂O₂, as an oxidant"], "about": "In our oxidations by peroxides, ωB97M-V is on average 14 kJ/mol (about 12% of the barrier) above CCSD(T) at 100 highest saddles whose O–O is over 1.7 Å, by up to 49, but on average level with it at 292 shorter ones. So a barrier with a long O–O is probably too high, and its choice between two mechanisms with unlike O–O lengths is unreliable."}, {"for": ["H₂O₂, as an oxidant", "Br₂, as an oxidant"], "about": "The products' complex is the lowest oxidised form that was found, which may lie further steps beyond the last saddle."}], "members": [{"member": "water", "note": "Hydrolysis. Its record lists a doubt.", "ωB97M-V": 58.3, "PBE0-D3(BJ)": 67.6, "r²SCAN-D4": 62.2, "LC-ωPBE-D3(BJ)": 56.7, "ωB97M-V in C-PCM": 68.8}, {"member": "OH⁻", "note": "Hydrolysis. Its record lists a doubt.", "ωB97M-V": 56.0, "PBE0-D3(BJ)": 58.4, "r²SCAN-D4": 60.3, "LC-ωPBE-D3(BJ)": 52.5, "ωB97M-V in C-PCM": 68.7}, {"member": "H₃O⁺ (hydrolysis)", "note": "Hydrolysis. Its record lists a doubt.", "ωB97M-V": 46.6, "PBE0-D3(BJ)": 64.1, "r²SCAN-D4": 52.2, "LC-ωPBE-D3(BJ)": 49.3, "ωB97M-V in C-PCM": 42.3}, {"member": "HF", "note": "Binding first. Its record lists a doubt.", "ωB97M-V": 65.6, "PBE0-D3(BJ)": 75.6, "r²SCAN-D4": 69.2, "LC-ωPBE-D3(BJ)": 67.5, "ωB97M-V in C-PCM": 69.6}, {"member": "H₃PO₄", "note": "Binding first. Its record lists a doubt.", "ωB97M-V": 51.9, "PBE0-D3(BJ)": 69.4, "r²SCAN-D4": 59.3, "LC-ωPBE-D3(BJ)": 56.1, "ωB97M-V in C-PCM": 50.4}, {"member": "HCl", "note": "Binding first. Its zero leaves out the coming together of Cl⁻ and H₃O⁺ from a dilute bath, whose free energy is +22 kJ/mol by ωB97M-V at 1 mol/L, from three waters round each. Its record lists a doubt.", "ωB97M-V": 57.0, "PBE0-D3(BJ)": 66.0, "r²SCAN-D4": 59.8, "LC-ωPBE-D3(BJ)": 56.2, "ωB97M-V in C-PCM": 61.8}, {"member": "HBr", "note": "Binding first. Its zero leaves out the coming together of Br⁻ and H₃O⁺ from a dilute bath, whose free energy is +25 kJ/mol by ωB97M-V at 1 mol/L, from three waters round each. Its record lists a doubt.", "ωB97M-V": 48.8, "PBE0-D3(BJ)": 61.1, "r²SCAN-D4": 53.4, "LC-ωPBE-D3(BJ)": 50.2, "ωB97M-V in C-PCM": 50.3}, {"member": "H₂O₂, as an oxidant", "note": "Oxidation in several steps. Its record lists a doubt.", "ωB97M-V": 100.9, "PBE0-D3(BJ)": 80.7, "r²SCAN-D4": 46.9, "LC-ωPBE-D3(BJ)": 122.4, "ωB97M-V in C-PCM": 100.0}, {"member": "Br₂, as an oxidant", "note": "Oxidation in several steps. Its record lists a doubt.", "ωB97M-V": 11.8, "PBE0-D3(BJ)": 12.9, "r²SCAN-D4": 15.8, "LC-ωPBE-D3(BJ)": 8.7, "ωB97M-V in C-PCM": 10.3}], "agreement": {"margin": 4.0, "all methods": {"on_each_member's_sign": {"agree": 9, "disagree": 0}, "on_each_pair's_order": {"agree": 15, "disagree": 10, "too_close_to_tell": 11}}, "PBE0-D3(BJ) against ωB97M-V": {"on_each_member's_sign": {"agree": 9, "disagree": 0}, "on_each_pair's_order": {"agree": 24, "disagree": 2, "too_close_to_tell": 10}, "mean_difference": 6.54, "mean_absolute_difference_as_percent_of_the_mean_size": 20.0, "mean_absolute_difference_in_changes_between_members_as_percent_of_their_mean_size": 50.5}, "r²SCAN-D4 against ωB97M-V": {"on_each_member's_sign": {"agree": 9, "disagree": 0}, "on_each_pair's_order": {"agree": 21, "disagree": 7, "too_close_to_tell": 8}, "mean_difference": -1.98, "mean_absolute_difference_as_percent_of_the_mean_size": 18.2, "mean_absolute_difference_in_changes_between_members_as_percent_of_their_mean_size": 58.6}, "LC-ωPBE-D3(BJ) against ωB97M-V": {"on_each_member's_sign": {"agree": 9, "disagree": 0}, "on_each_pair's_order": {"agree": 26, "disagree": 0, "too_close_to_tell": 10}, "mean_difference": 2.52, "mean_absolute_difference_as_percent_of_the_mean_size": 8.2, "mean_absolute_difference_in_changes_between_members_as_percent_of_their_mean_size": 30.4}, "ωB97M-V in C-PCM against ωB97M-V": {"on_each_member's_sign": {"agree": 9, "disagree": 0}, "on_each_pair's_order": {"agree": 29, "disagree": 0, "too_close_to_tell": 7}, "mean_difference": 2.81, "mean_absolute_difference_as_percent_of_the_mean_size": 8.4, "mean_absolute_difference_in_changes_between_members_as_percent_of_their_mean_size": 27.8}}}, {"quantity": "the path's highest free energy above the separate reactants at 25 °C, in kJ/mol", "methods_and_checks": ["Each cluster is a free molecule, whose name gives the bond that breaks after a dash, or as atoms 1 and 2 of its SMILES, and one step's rate isn't a film's etch rate. The functionals' values are def2-TZVPD single points by PySCF 2.15.1, in SMD water unless another continuum is named, on B3LYP-D4's structures, which a learned potential proposed, and with B3LYP-D4's vibrations. Any CCSD(T) is Psi4 1.11's DLPNO, with MP2's correction to the basis limit and ωB97M-V's solvation. The separate reactants are the cluster alone, and the etchant with its waters, each at 1 mol/L but for water, which is pure. Every method's barrier is along the path whose top is the lowest found by ωB97M-V, though it may start from a minimum beside that path, and every method's highest free energy is on that same path, which needn't be the lowest by the other methods. These calculations missed their check against measurements. ωB97M-V's barriers are 13 kJ/mol (17%) off on average for molecules in water, and order 49 of 53 clearly different pairs rightly, but its differences are about as far off as the measured ones are large. Against films' etch rates it's 27 kJ/mol (30%) off for Si, Ge and their compounds, and 44 (54%) too low for metals' oxides. It orders only 24 of 35 clear pairs of films rightly, and wrongly makes nitride faster than silica in dilute HF, and Ge slower than Si in H₂O₂.", "A metal starts with at most four neighbours here, fewer than it has in many solids, and so may react far more easily than its film. Its levels include its uptake of water, which is taken to be fast, so they aren't like for like with a nonmetal's. It can take up only the case's own few waters, which it shares with any second metal, so it may still have too few.", {"for": ["OH⁻", "H₃O⁺ (hydrolysis)"], "about": "Water's own path also runs in such a bath, so a barrier above water's doesn't mean that this etchant slows the step."}, {"for": ["HCl", "HBr"], "about": "The etchant's parts start together, and the cost of bringing them together from a dilute bath is left out."}, {"for": ["H₂O₂, as an oxidant"], "about": "In our oxidations by peroxides, ωB97M-V is on average 14 kJ/mol (about 12% of the barrier) above CCSD(T) at 100 highest saddles whose O–O is over 1.7 Å, by up to 49, but on average level with it at 292 shorter ones. So a barrier with a long O–O is probably too high, and its choice between two mechanisms with unlike O–O lengths is unreliable."}, {"for": ["H₂O₂, as an oxidant", "Br₂, as an oxidant"], "about": "The products' complex is the lowest oxidised form that was found, which may lie further steps beyond the last saddle."}], "members": [{"member": "water", "ωB97M-V": 54.2, "PBE0-D3(BJ)": 55.8, "r²SCAN-D4": 46.8, "LC-ωPBE-D3(BJ)": 55.4, "ωB97M-V in C-PCM": 48.4}, {"member": "OH⁻", "ωB97M-V": 38.6, "PBE0-D3(BJ)": 37.3, "r²SCAN-D4": 32.4, "LC-ωPBE-D3(BJ)": 41.5, "ωB97M-V in C-PCM": 23.1}, {"member": "H₃O⁺ (hydrolysis)", "ωB97M-V": -1.4, "PBE0-D3(BJ)": 13.6, "r²SCAN-D4": 4.8, "LC-ωPBE-D3(BJ)": 7.7, "ωB97M-V in C-PCM": -11.6}, {"member": "HF", "ωB97M-V": 21.3, "PBE0-D3(BJ)": 35.6, "r²SCAN-D4": 21.2, "LC-ωPBE-D3(BJ)": 27.8, "ωB97M-V in C-PCM": 16.8}, {"member": "H₃PO₄", "ωB97M-V": -8.2, "PBE0-D3(BJ)": 4.1, "r²SCAN-D4": -7.1, "LC-ωPBE-D3(BJ)": -2.9, "ωB97M-V in C-PCM": -17.2}, {"member": "HCl", "ωB97M-V": -33.4, "PBE0-D3(BJ)": -24.4, "r²SCAN-D4": -24.5, "LC-ωPBE-D3(BJ)": -29.4, "ωB97M-V in C-PCM": -39.3}, {"member": "HBr", "ωB97M-V": -42.6, "PBE0-D3(BJ)": -32.1, "r²SCAN-D4": -32.9, "LC-ωPBE-D3(BJ)": -37.6, "ωB97M-V in C-PCM": -52.1}, {"member": "H₂O₂, as an oxidant", "ωB97M-V": 92.6, "PBE0-D3(BJ)": 63.5, "r²SCAN-D4": 26.1, "LC-ωPBE-D3(BJ)": 113.9, "ωB97M-V in C-PCM": 77.9}, {"member": "Br₂, as an oxidant", "ωB97M-V": 11.8, "PBE0-D3(BJ)": 3.8, "r²SCAN-D4": 5.9, "LC-ωPBE-D3(BJ)": 8.7, "ωB97M-V in C-PCM": -3.6}], "agreement": {"margin": 4.0, "all methods": {"on_each_member's_sign": {"agree": 6, "disagree": 2, "too_close_to_tell": 1}, "on_each_pair's_order": {"agree": 31, "disagree": 3, "too_close_to_tell": 2}}, "PBE0-D3(BJ) against ωB97M-V": {"on_each_member's_sign": {"agree": 6, "disagree": 1, "too_close_to_tell": 2}, "on_each_pair's_order": {"agree": 33, "disagree": 1, "too_close_to_tell": 2}, "mean_difference": 2.7, "mean_absolute_difference_as_percent_of_the_mean_size": 33.2, "mean_absolute_difference_in_changes_between_members_as_percent_of_their_mean_size": 30.4}, "r²SCAN-D4 against ωB97M-V": {"on_each_member's_sign": {"agree": 8, "disagree": 0, "too_close_to_tell": 1}, "on_each_pair's_order": {"agree": 33, "disagree": 2, "too_close_to_tell": 1}, "mean_difference": -6.69, "mean_absolute_difference_as_percent_of_the_mean_size": 36.8, "mean_absolute_difference_in_changes_between_members_as_percent_of_their_mean_size": 41.9}, "LC-ωPBE-D3(BJ) against ωB97M-V": {"on_each_member's_sign": {"agree": 7, "disagree": 0, "too_close_to_tell": 2}, "on_each_pair's_order": {"agree": 35, "disagree": 0, "too_close_to_tell": 1}, "mean_difference": 5.8, "mean_absolute_difference_as_percent_of_the_mean_size": 19.2, "mean_absolute_difference_in_changes_between_members_as_percent_of_their_mean_size": 14.1}, "ωB97M-V in C-PCM against ωB97M-V": {"on_each_member's_sign": {"agree": 7, "disagree": 0, "too_close_to_tell": 2}, "on_each_pair's_order": {"agree": 36, "disagree": 0}, "mean_difference": -10.1, "mean_absolute_difference_as_percent_of_the_mean_size": 29.8, "mean_absolute_difference_in_changes_between_members_as_percent_of_their_mean_size": 10.0}}}, {"quantity": "the free energy of the whole reaction with the neutral reagent, between separate molecules with no explicit water at 25 °C, in kJ/mol", "methods_and_checks": ["Each cluster is a free molecule, whose name gives the bond that breaks after a dash, or as atoms 1 and 2 of its SMILES, and one step's rate isn't a film's etch rate. The functionals' values are def2-TZVPD single points by PySCF 2.15.1, in SMD water unless another continuum is named, on B3LYP-D4's structures, which a learned potential proposed, and with B3LYP-D4's vibrations. Any CCSD(T) is Psi4 1.11's DLPNO, with MP2's correction to the basis limit and ωB97M-V's solvation. The separate reactants are the cluster alone, and the etchant with its waters, each at 1 mol/L but for water, which is pure.", "Against eight measured equilibria, ωB97M-V's net reactions are 28 kJ/mol (109%) too favourable for the four in which HF replaces a borate's OH, and 6 (47%) off on average for the rest.", {"for": ["HF"], "about": "Against the NBS tables (Wagman et al., J. Phys. Chem. Ref. Data 11, Suppl. 2, 1982), ωB97M-V in SMD hydrates a lone HF 14 kJ/mol (43%) too weakly, and a water 4 kJ/mol (16%) too strongly, which by itself makes the side with HF too high."}], "members": [{"member": "water", "ωB97M-V": 99.8, "PBE0-D3(BJ)": 109.5, "r²SCAN-D4": 99.2, "LC-ωPBE-D3(BJ)": 100.2, "CCSD(T)": 100.5, "ωB97M-V in C-PCM": 108.7}, {"member": "HF", "ωB97M-V": 54.8, "PBE0-D3(BJ)": 66.8, "r²SCAN-D4": 55.6, "LC-ωPBE-D3(BJ)": 51.8, "CCSD(T)": 60.0, "ωB97M-V in C-PCM": 63.6}, {"member": "H₃PO₄", "note": "The form of O=P(O)(O)[O][Cd]([OH])(<-[OH2])<-[OH2] that is used has O(P) and OH₂(Cd) in place of the named form's OH(Cd) and OH(P), since none was found that is clearly lower by ωB97M-V.", "ωB97M-V": 21.4, "PBE0-D3(BJ)": 29.1, "r²SCAN-D4": 23.1, "LC-ωPBE-D3(BJ)": 16.8, "CCSD(T)": 25.9, "ωB97M-V in C-PCM": 46.2}, {"member": "HCl", "ωB97M-V": -15.3, "PBE0-D3(BJ)": -7.9, "r²SCAN-D4": -12.5, "LC-ωPBE-D3(BJ)": -13.1, "CCSD(T)": -12.7, "ωB97M-V in C-PCM": -9.5}, {"member": "HBr", "ωB97M-V": -34.5, "PBE0-D3(BJ)": -28.5, "r²SCAN-D4": -31.4, "LC-ωPBE-D3(BJ)": -32.7, "CCSD(T)": -32.7, "ωB97M-V in C-PCM": -28.5}, {"member": "H₂O₂, as an oxidant", "ωB97M-V": -150.2, "PBE0-D3(BJ)": -140.8, "r²SCAN-D4": -151.8, "LC-ωPBE-D3(BJ)": -151.5, "CCSD(T)": -167.6, "ωB97M-V in C-PCM": -132.1}, {"member": "Br₂, as an oxidant", "ωB97M-V": -153.3, "PBE0-D3(BJ)": -147.1, "r²SCAN-D4": -150.7, "LC-ωPBE-D3(BJ)": -153.7, "CCSD(T)": -151.0, "ωB97M-V in C-PCM": -140.0}], "agreement": {"margin": 4.0, "all methods": {"on_each_member's_sign": {"agree": 7, "disagree": 0}, "on_each_pair's_order": {"agree": 20, "disagree": 1}}, "PBE0-D3(BJ) against ωB97M-V": {"on_each_member's_sign": {"agree": 7, "disagree": 0}, "on_each_pair's_order": {"agree": 20, "disagree": 0, "too_close_to_tell": 1}, "mean_difference": 8.34, "mean_absolute_difference_as_percent_of_the_mean_size": 11.0, "mean_absolute_difference_in_changes_between_members_as_percent_of_their_mean_size": 2.2}, "r²SCAN-D4 against ωB97M-V": {"on_each_member's_sign": {"agree": 7, "disagree": 0}, "on_each_pair's_order": {"agree": 20, "disagree": 0, "too_close_to_tell": 1}, "mean_difference": 1.26, "mean_absolute_difference_as_percent_of_the_mean_size": 2.5, "mean_absolute_difference_in_changes_between_members_as_percent_of_their_mean_size": 1.9}, "LC-ωPBE-D3(BJ) against ωB97M-V": {"on_each_member's_sign": {"agree": 7, "disagree": 0}, "on_each_pair's_order": {"agree": 20, "disagree": 0, "too_close_to_tell": 1}, "mean_difference": -0.7, "mean_absolute_difference_as_percent_of_the_mean_size": 2.6, "mean_absolute_difference_in_changes_between_members_as_percent_of_their_mean_size": 2.6}, "CCSD(T) against ωB97M-V": {"on_each_member's_sign": {"agree": 7, "disagree": 0}, "on_each_pair's_order": {"agree": 20, "disagree": 0, "too_close_to_tell": 1}, "mean_difference": -0.0429, "mean_absolute_difference_as_percent_of_the_mean_size": 6.5, "mean_absolute_difference_in_changes_between_members_as_percent_of_their_mean_size": 6.2}, "ωB97M-V in C-PCM against ωB97M-V": {"on_each_member's_sign": {"agree": 7, "disagree": 0}, "on_each_pair's_order": {"agree": 20, "disagree": 0, "too_close_to_tell": 1}, "mean_difference": 12.2, "mean_absolute_difference_as_percent_of_the_mean_size": 16.2, "mean_absolute_difference_in_changes_between_members_as_percent_of_their_mean_size": 7.0}}}]}